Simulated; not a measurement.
{"material": "amorphous SiO₂/largely crystalline HfO₂ with an oxide layer of 75% V and 25% Mg", "family": "dipole layers between amorphous silica and largely crystalline hafnia", "design": {"dopant": "Mg", "codopant": "V", "share": 75}, "added_cations_1e14_per_cm2": {"Mg": 1.81, "V": 5.44}, "method": "Learned potentials made this structure. NEP89 quenched the two films, and PET-MAD relaxed them, and then, with every mass set to 25 u, melted the middle of the stack at 5000 K, held it at 3200 K for 4.5 ps, cooled it to 1400 K in 9 ps and then to 100 K, and relaxed it. r²SCAN at 500 eV (PAW, Γ point, dipole correction) then relaxed it for up to 12 steps, towards 0.12 eV/Å. Atoms tagged 0 stayed where the potentials put them, and those tagged 2 moved as one body. The undoped stacks' and crystalline oxides' values were calculated beforehand in the DFT code, with the same PAW files. A threshold shift is the vacuum step of a blank, which is the same stack with a layer of HfO₂, less this stack's.", "check_against_measurements": "This method missed its check: for six elements, differences between mean shifts were 0.32 V off, where 0.25 was allowed and predicting no change gives 0.44. That supports a large change's direction, and not its size. The other quantities are unchecked. No measured shift was compared for V.", "limits": "There is no silicon channel, gate metal or fixed charge, and the layer was put at the interface by hand. The potentials have no explicit long-range electrostatics. PET-MAD's energies favour large dipoles more than r²SCAN's do, so it probably exaggerates differences between layers. The slab's free faces can set its gap. The melt's height is fixed by an assumed volume for each oxide, which the added thickness mostly repeats.", "note": "This is one small glass. Its step scatters from glass to glass by 0.6 to 1.2 V, depending on the layer, so only the mean of many is a prediction. A state's shares are as the DFT code divides it among the atoms, and another division would give other shares.", "zero_of_the_shifts": "The blank only adds HfO₂ to HfO₂, which should shift nothing, yet its vacuum step lies 0.26 ± 0.05 V from that of the stack with no layer, for an unknown cause. So the zero of these shifts is unsure by about that much, and those from the blank were mostly more negative than the measured ones. This layer's mean shift is negative from the blank and positive from the stack with no layer, so the calculation doesn't show which way it moves a threshold.", "threshold_shift_of_all_cells_V": {"mean": -0.154, "standard_error": 0.07, "cells": 122, "mean_from_the_stack_with_no_layer": 0.121}, "r2SCAN": {"vacuum_step_hafnia_less_silica_eV": -3.004, "slab_gap_eV": 0.392, "highest_filled_state_shares": {"Si": 0.04, "O": 0.94, "Hf": 0.0, "Mg": 0.02, "V": 0.0}, "lowest_empty_state_shares": {"Si": 0.0, "O": 0.27, "Hf": 0.03, "Mg": 0.0, "V": 0.7}, "threshold_shift_V": 1.22, "largest_force_left_eV_per_angstrom": 0.352, "dopants": {"Mg": {"effective_coordination_number": 3.69, "oxygen_bond_angstrom": 1.971, "share_of_its_oxygens_on_Si": 0.88, "share_of_its_oxygens_on_Hf": 0.5}, "V": {"effective_coordination_number": 3.72, "oxygen_bond_angstrom": 1.716, "share_of_its_oxygens_on_Si": 0.18, "share_of_its_oxygens_on_Hf": 0.64}}, "Si_O_Si_bridges": 43, "oxygens_on_one_Si": 11, "O_O_bonds": 0}, "structure_from_the_learned_potentials": {"cell_angstrom": [10.5, 10.5, 30.0], "elements": "Si Si Si O O Si O Si O O O O O Si O Si O Si O O O Si O O Si O O O O O Si Si Si O Si Si O Si O O O O Si O Si O O O O O Si Si O O O Si Si O O O Si O O Si O O O O O O O O O O Hf O Hf Hf Hf O O Hf O O O O O O Hf Hf O Hf Hf O O Hf Hf O O Hf Hf Hf O O O Hf O Hf O Hf Hf O O O O O Hf O O Hf O O O O O O O O O O Hf O O O O O Hf O O Hf O O O Hf O Mg O O V O V V O O O O O V O V V O Mg O O O O O O", "tags": "0111111110000101010111011111001000110011111001111100000000010000100101112111222211211221122121221212212121112212111211221111212112112221212222211111111111111111111111111", "positions_angstrom": [[6.223, 4.49, 6.8], [5.328, 4.394, 9.573], [9.785, 1.911, 10.964], [9.495, 9.447, 15.082], [0.093, 7.2, 10.717], [2.518, 5.513, 9.867], [2.495, 5.249, 11.472], [0.029, 9.052, 13.788], [3.847, 4.946, 9.114], [4.187, 0.811, 6.149], [7.568, 8.087, 6.251], [6.368, 3.982, 8.328], [7.666, 4.291, 6.052], [4.943, 8.223, 12.802], [9.73, 7.758, 7.732], [4.305, 2.402, 11.925], [4.166, 2.169, 8.344], [6.228, 0.302, 12.5], [9.373, 4.705, 7.986], [9.829, 2.163, 12.612], [2.811, 1.665, 12.46], [2.615, 4.612, 12.939], [4.89, 8.663, 6.604], [0.839, 10.424, 13.671], [9.322, 7.171, 11.734], [6.142, 5.64, 10.199], [7.995, 7.393, 10.816], [6.802, 10.238, 11.103], [3.679, 10.112, 8.443], [10.27, 10.38, 7.46], [7.498, 0.146, 9.68], [9.988, 9.17, 8.474], [6.169, 7.696, 7.06], [6.127, 0.39, 8.625], [6.523, 7.195, 10.218], [2.523, 7.283, 14.184], [9.416, 6.224, 5.703], [9.2, 7.764, 6.198], [9.783, 3.484, 10.411], [1.164, 4.903, 9.266], [5.047, 9.823, 12.969], [9.255, 5.876, 12.619], [1.399, 8.106, 10.341], [8.571, 9.499, 9.151], [10.389, 3.931, 8.999], [5.496, 7.792, 11.362], [8.402, 1.411, 10.176], [0.559, 1.098, 10.559], [2.524, 7.112, 9.703], [5.519, 7.009, 16.817], [9.216, 4.729, 6.356], [3.746, 9.859, 6.823], [6.428, 7.874, 8.684], [5.076, 3.48, 6.194], [2.205, 9.547, 6.282], [0.645, 10.102, 6.127], [0.906, 2.618, 6.457], [0.977, 9.071, 9.094], [0.717, 1.18, 5.655], [5.023, 3.268, 10.68], [3.995, 2.358, 6.723], [5.842, 6.102, 6.762], [2.51, 2.918, 6.331], [4.596, 0.791, 9.106], [4.144, 0.943, 10.641], [0.59, 2.769, 8.077], [10.373, 3.712, 5.78], [1.871, 9.053, 11.497], [10.183, 8.895, 5.432], [5.602, 7.708, 14.228], [5.646, 1.776, 12.642], [3.409, 7.8, 12.976], [9.786, 4.61, 22.746], [2.808, 0.231, 19.112], [4.758, 4.661, 19.022], [1.309, 9.462, 17.259], [1.037, 0.475, 23.039], [6.286, 8.384, 24.136], [2.782, 3.137, 24.138], [6.286, 9.858, 22.747], [4.525, 8.431, 20.585], [8.069, 4.654, 19.219], [6.285, 1.885, 22.554], [0.986, 0.897, 20.889], [9.712, 5.935, 18.953], [4.534, 1.841, 24.511], [1.035, 1.846, 24.512], [4.566, 0.711, 20.868], [6.27, 2.02, 20.392], [9.785, 3.139, 24.139], [2.787, 9.86, 22.753], [9.844, 7.349, 20.426], [6.282, 3.136, 24.138], [4.4, 3.165, 20.33], [1.036, 7.094, 24.512], [9.788, 8.388, 24.14], [4.668, 9.747, 19.012], [2.786, 1.888, 22.553], [2.628, 2.184, 15.5], [4.535, 0.474, 23.038], [4.533, 5.722, 23.032], [7.968, 9.882, 19.415], [6.288, 7.134, 22.549], [4.609, 5.918, 20.846], [8.031, 1.841, 24.51], [0.811, 10.081, 19.162], [6.43, 5.876, 18.965], [2.867, 1.807, 20.374], [8.036, 7.091, 24.505], [1.035, 5.727, 23.036], [6.314, 7.295, 20.459], [1.031, 4.288, 24.565], [8.061, 8.45, 20.835], [8.772, 3.766, 14.973], [9.513, 8.551, 12.656], [4.534, 4.282, 24.56], [0.919, 4.822, 18.636], [1.01, 6.022, 20.86], [9.791, 1.89, 22.555], [2.786, 8.386, 24.138], [6.445, 3.408, 18.905], [1.174, 8.521, 20.382], [9.31, 3.695, 17.76], [1.204, 6.778, 17.476], [8.034, 4.283, 24.561], [9.687, 0.984, 19.166], [9.788, 9.86, 22.752], [4.169, 3.883, 17.212], [0.214, 3.369, 20.171], [6.284, 4.608, 22.746], [2.824, 7.099, 20.423], [6.452, 8.635, 18.918], [4.537, 7.089, 24.505], [2.784, 7.137, 22.552], [9.796, 7.14, 22.552], [3.206, 8.044, 18.554], [8.034, 5.722, 23.034], [9.648, 8.872, 18.914], [2.782, 4.61, 22.75], [8.035, 0.472, 23.039], [4.538, 9.531, 24.563], [8.034, 9.532, 24.564], [1.038, 9.536, 24.568], [1.275, 1.832, 13.752], [4.605, 9.538, 16.966], [2.223, 0.338, 11.039], [8.139, 1.259, 16.196], [0.116, 2.092, 15.649], [8.021, 10.31, 15.209], [3.2, 7.809, 15.62], [2.206, 8.03, 17.139], [9.204, 2.769, 16.181], [1.012, 7.843, 14.278], [2.13, 2.752, 18.59], [1.22, 3.83, 13.301], [6.286, 0.625, 18.957], [8.236, 3.089, 20.578], [5.318, 8.288, 15.926], [3.954, 3.725, 12.931], [2.65, 3.154, 16.871], [9.741, 2.081, 20.59], [1.481, 4.369, 16.723], [9.718, 4.143, 13.062], [2.798, 5.433, 19.126], [7.436, 0.189, 13.652], [8.074, 5.904, 20.907], [7.951, 0.684, 20.968], [2.642, 5.694, 14.157], [6.978, 9.261, 15.988]]}, "structure_after_r2SCAN": {"cell_angstrom": [10.5, 10.5, 30.0], "elements": "Si Si Si O O Si O Si O O O O O Si O Si O Si O O O Si O O Si O O O O O Si Si Si O Si Si O Si O O O O Si O Si O O O O O Si Si O O O Si Si O O O Si O O Si O O O O O O O O O O Hf O Hf Hf Hf O O Hf O O O O O O Hf Hf O Hf Hf O O Hf Hf O O Hf Hf Hf O O O Hf O Hf O Hf Hf O O O O O Hf O O Hf O O O O O O O O O O Hf O O O O O Hf O O Hf O O O Hf O Mg O O V O V V O O O O O V O V V O Mg O O O O O O", "tags": "0111111110000101010111011111001000110011111001111100000000010000100101112111222211211221122121221212212121112212111211221111212112112221212222211111111111111111111111111", "positions_angstrom": [[6.223, 4.49, 6.8], [5.337, 4.34, 9.573], [9.636, 1.942, 10.982], [9.487, 9.14, 14.952], [0.207, 7.09, 10.684], [2.548, 5.468, 9.786], [2.545, 5.178, 11.377], [0.021, 8.878, 13.641], [3.87, 4.864, 9.066], [4.187, 0.811, 6.149], [7.568, 8.087, 6.251], [6.368, 3.982, 8.328], [7.666, 4.291, 6.052], [4.956, 8.12, 12.648], [9.73, 7.758, 7.732], [4.32, 2.315, 11.901], [4.166, 2.169, 8.344], [6.146, 0.193, 12.481], [9.373, 4.705, 7.986], [9.422, 2.162, 12.591], [2.827, 1.573, 12.333], [2.54, 4.449, 12.8], [4.89, 8.663, 6.604], [0.803, 10.245, 13.594], [9.375, 7.081, 11.613], [6.124, 5.59, 10.224], [8.113, 7.239, 10.615], [6.854, 10.268, 11.103], [3.679, 10.112, 8.443], [10.27, 10.38, 7.46], [7.479, 0.125, 9.639], [9.988, 9.17, 8.474], [6.169, 7.696, 7.06], [6.127, 0.39, 8.625], [6.595, 7.116, 10.137], [2.523, 7.083, 13.92], [9.416, 6.224, 5.703], [9.2, 7.764, 6.198], [9.779, 3.476, 10.404], [1.173, 4.882, 9.225], [4.908, 9.722, 12.835], [9.253, 5.861, 12.587], [1.466, 8.041, 10.276], [8.571, 9.499, 9.151], [10.389, 3.931, 8.999], [5.649, 7.818, 11.26], [8.439, 1.393, 10.022], [0.578, 1.195, 11.083], [2.577, 7.067, 9.595], [5.305, 6.666, 16.577], [9.216, 4.729, 6.356], [3.746, 9.859, 6.823], [6.428, 7.874, 8.684], [5.076, 3.48, 6.194], [2.205, 9.547, 6.282], [0.645, 10.102, 6.127], [0.906, 2.618, 6.457], [0.977, 9.071, 9.094], [0.717, 1.18, 5.655], [5.077, 3.206, 10.684], [3.995, 2.358, 6.723], [5.842, 6.102, 6.762], [2.51, 2.918, 6.331], [4.596, 0.791, 9.106], [4.221, 0.884, 10.642], [0.59, 2.769, 8.077], [10.373, 3.712, 5.78], [1.982, 8.974, 11.426], [10.183, 8.895, 5.432], [5.682, 7.617, 14.046], [5.634, 1.684, 12.685], [3.502, 7.47, 12.735], [9.808, 4.273, 22.299], [2.806, -0.007, 18.69], [4.802, 4.364, 18.496], [1.282, 9.253, 16.85], [1.059, 0.138, 22.592], [6.308, 8.046, 23.689], [2.804, 2.8, 23.691], [6.308, 9.52, 22.3], [4.516, 8.108, 20.21], [8.106, 4.358, 18.802], [6.308, 1.548, 22.106], [0.994, 0.582, 20.474], [9.728, 5.649, 18.547], [4.556, 1.503, 24.064], [1.058, 1.508, 24.064], [4.578, 0.412, 20.439], [6.285, 1.716, 19.931], [9.808, 2.802, 23.691], [2.809, 9.523, 22.305], [9.865, 7.058, 19.986], [6.305, 2.798, 23.691], [4.433, 2.854, 19.822], [1.058, 6.756, 24.065], [9.811, 8.051, 23.693], [4.645, 9.478, 18.673], [2.808, 1.55, 22.106], [2.529, 1.88, 15.172], [4.558, 0.136, 22.591], [4.556, 5.384, 22.584], [7.956, 9.552, 18.937], [6.311, 6.796, 22.102], [4.64, 5.586, 20.404], [8.054, 1.503, 24.062], [0.831, 9.771, 18.771], [6.486, 5.58, 18.51], [2.865, 1.552, 19.927], [8.059, 6.753, 24.058], [1.057, 5.389, 22.588], [6.318, 6.96, 20.024], [1.054, 3.95, 24.118], [8.076, 8.114, 20.368], [8.495, 3.585, 14.842], [9.51, 8.502, 12.462], [4.556, 3.944, 24.112], [0.955, 4.552, 18.221], [1.05, 5.677, 20.404], [9.814, 1.552, 22.108], [2.809, 8.049, 23.691], [6.505, 3.105, 18.465], [1.176, 8.204, 20.001], [9.412, 3.392, 17.453], [1.186, 6.547, 17.11], [8.056, 3.946, 24.114], [9.742, 0.71, 18.727], [9.81, 9.523, 22.304], [4.214, 3.553, 16.75], [0.247, 3.048, 19.81], [6.307, 4.27, 22.299], [2.852, 6.785, 19.978], [6.403, 8.341, 18.554], [4.559, 6.751, 24.058], [2.807, 6.8, 22.104], [9.818, 6.802, 22.105], [3.148, 7.856, 18.187], [8.057, 5.385, 22.587], [9.671, 8.581, 18.501], [2.805, 4.272, 22.302], [8.058, 0.134, 22.591], [4.56, 9.193, 24.116], [8.056, 9.195, 24.117], [1.06, 9.198, 24.121], [1.028, 1.652, 13.208], [4.629, 9.338, 16.63], [2.305, 0.234, 10.901], [8.182, 0.921, 16.107], [0.01, 1.987, 15.181], [8.009, 9.97, 15.154], [3.22, 7.66, 15.312], [2.168, 7.814, 16.758], [9.126, 2.513, 15.891], [1.02, 7.655, 14.038], [2.116, 2.533, 18.214], [1.104, 3.698, 13.028], [6.286, 0.33, 18.525], [8.263, 2.76, 20.161], [5.375, 8.026, 15.752], [3.908, 3.616, 12.893], [2.642, 2.887, 16.452], [9.759, 1.77, 20.15], [1.481, 4.12, 16.325], [9.562, 4.107, 13.058], [2.864, 5.185, 18.647], [7.286, -0.12, 13.675], [8.084, 5.567, 20.491], [7.982, 0.341, 20.508], [2.524, 5.501, 14.038], [7.094, 8.867, 16.039]]}, "run_times": ["melt and quench of 2 cells with the learned potential PET-MAD, 64 runs (169 atoms): 4,422 to 5,879 s each on 4 vCPUs (AMD EPYC).", "r²SCAN relaxation, 128 runs (169 atoms): 109 to 1,428 s each on 16 vCPUs (AMD EPYC, Intel Xeon).", "HSE06 single point, 4 runs (169 atoms): 686 to 1,022 s each on 16 vCPUs (AMD EPYC)."]}